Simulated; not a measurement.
{"formula": "LaBiAl2O6", "space_group": "Imm2", "property": "refractive index and optical absorption", "method": {"name": "r²SCAN by independent particles, moved to HSE06's gap, without excitons, local fields, phonons or spin–orbit coupling", "program": "dft", "known_error": "In our tests on 54 crystals with direct gaps over 1.2 eV, it missed the refractive index measured below the gap by 3% on average, while Abbe numbers were about a quarter too high, and absorption near the edge was often only half the measured."}, "notes": ["If p, d or f levels of Bi form a band edge, spin–orbit coupling mixes them, which can brighten a weak or forbidden transition, though not one that parity forbids, and can shrink the spread between polarisations. r²SCAN misplaces the f levels of La, so the transitions from or to them are unreliable.", "The onsets share the error of HSE06's gap. In our tests on 56 compounds of Tl, Pb or Bi, HSE06 without spin–orbit coupling missed the measured gap by 0.5 eV on average, and was usually too wide.", "Coordinates of k are in the reciprocal axes of the conventional cell.", "The remaining notes are on the crystal's structure and ground state.", "With spin–orbit coupling a gap in r²SCAN is usually too narrow, so it needn't be nearer the real one than the gap without."], "caution": "Some of these results are doubtful; see the notes after them.", "values": {"refractive_index_at_long_wavelengths": 2.16, "electronic_permittivity": 4.66, "refractive_index_at_589_nm": 2.21, "refractive_index_at_589_nm_by_polarisation": {"along a": 2.22, "along b": 2.22, "along c": 2.19}, "birefringence_at_long_wavelengths": 0.025, "birefringence_at_589_nm": 0.029, "abbe_number": 32, "onset_of_direct_absorption_at_1_per_μm_eV": 5.07, "onset_above_band_gap_eV": 0.37, "onset_of_direct_absorption_at_10_per_μm_eV": 5.34, "direct_absorption_at_589_nm_per_μm": 0, "efficiency_of_an_ideal_solar_cell_0.5_μm_thick_by_direct_absorption_percent": 0.0}, "structure": {"cell": {"a": 5.377, "b": 7.542, "c": 5.423}, "sites": [["La", "2a", 0, 0, 0], ["Bi", "2b", 0, 0.5, 0.0525], ["Al", "4d", 0, 0.2464, 0.4907], ["O", "2a", 0, 0, 0.4446], ["O", "2b", 0, 0.5, 0.4931], ["O", "8e", 0.2455, 0.273, 0.2273]], "relaxed_in": "r²SCAN", "starting_structure": "a calculated one, made by putting other elements into a structure from the Materials Project or the Crystallography Open Database and relaxing it with the learned potential PET-OMat"}, "ground_state": {"method": "r²SCAN", "program": "dft", "energy_above_hull_meV_per_atom": 34, "magnetic_order": "none"}, "notes_on_the_results": {"notes": ["Every transition is moved up by 0.88 eV, which makes the least direct gap 4.92 eV, as in HSE06. The band gap in HSE06 is 4.70 eV, and without phonons nothing is absorbed between the two.", "The transition across r²SCAN's least direct gap, at the zone-boundary point k = (0.5, 0, 0.5), is weak: its Kane energy 2|p|²/m is 0.02 eV, as a mean over polarisations (0.00 along a, 0.00 along b and 0.07 along c). The first transition at that point whose mean Kane energy is 1 eV or more lies 0.21 eV higher.", "Some polarisation reaches 1 per μm at 4.99 eV, and at 5.24 eV all of them do, a spread of 0.25 eV. By axis, it is first reached at 4.99 eV along a, 5.24 eV along b and 5.08 eV along c.", "Up to 12 eV, the mean ε₂, smoothed, has peaks of 5.1 at 5.8 eV, 6.9 at 6.6 eV and 5.6 at 9.3 eV.", "Spin–orbit coupling, which is left out, narrows the least direct gap by 0.54 eV, and may move the onsets by as much.", "The remaining notes are on the crystal's structure and ground state.", "The crystal's relaxation began in space group Cm with 10 atoms in the primitive cell, and ended within 0.03 Å of the higher symmetry of space group Imm2.", "Without spin–orbit coupling, a wide gap in r²SCAN of an oxide of Bi is typically within about 10% of the measured edge of absorption."]}, "run_times": {"this_property": ["HSE06 single point with band energies (10 atoms, 48 k-points, bands at 6 k-points): 17 s on 16 vCPUs (AMD EPYC).", "r²SCAN single point with independent-particle optics, 2 runs (10 atoms, 144 k-points): 13 s (1 k-point for the optics, 29 empty bands) and 5.0 min (39 empty bands) on 4 vCPUs (AMD EPYC).", "Together these used 26 vCPU-minutes."]}}